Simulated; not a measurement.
{"formula": "FeNiRh4Ga2", "space_group": "P4/mmm", "property": "magnetic moments under pressure", "method": {"name": "r²SCAN, from cells of slightly less and more volume with the shape and atoms relaxed, at 0 K", "program": "dft", "known_error": "In our tests of r²SCAN on three strongly magnetic metals, the net moment's fall with pressure was within 12% of the measured one in two of them, but three times too small in YFe₂, and in 29 crystals whose d ln m/d ln V was 1 or more, another meta-GGA found no magnetic order in half, and typically differed by a factor of two in the rest."}, "notes": ["The remaining notes are on the crystal's structure and ground state.", "r²SCAN can give a metal moments that are too large, or that the real one lacks, and can choose the wrong order."], "caution": "Some of these results are doubtful; see the notes after them.", "values": {"log_moment_slope_with_log_volume": 0.5, "hydrostatic_bulk_modulus_GPa": 219}, "structure": {"cell": {"a": 4.205, "c": 5.963}, "sites": [["Fe", "1a", 0, 0, 0], ["Ni", "1d", 0.5, 0.5, 0.5], ["Rh", "4i", 0, 0.5, 0.2492], ["Ga", "1b", 0, 0, 0.5], ["Ga", "1c", 0.5, 0.5, 0]], "relaxed_in": "r²SCAN", "starting_structure": "a calculated one from the Open Quantum Materials Database"}, "ground_state": {"method": "r²SCAN", "program": "dft", "energy_above_hull_meV_per_atom": 0, "magnetic_order": "ferromagnetic"}, "notes_on_the_results": {"notes": ["Those differ slightly, which adds to the error of any difference between the runs, and can by itself fail a check.", "With 2% less and more volume (steps of 0.02 in ln V), and the shape and atoms relaxed, in the same magnetic order, the pressure changes by +4.59 and −4.16 GPa, which is a bulk modulus of 219 GPa. Each 1% of volume changes a by 0.32% and c by 0.35%.", "The integral of the spin density's size, which is 0.88 μB per atom, changes by −0.98% when squeezed and by +1.01% when stretched, so d ln m/d ln V is 0.50. The net moment changes by −0.044 and +0.050 μB per formula unit.", "Its elastic constants didn't settle whether the structure is mechanically stable, and these results are for it with its symmetry kept."]}, "run_times": {"this_property": ["r²SCAN relaxation in a fixed cell, 3 runs (8 atoms, 810 k-points, spin-polarised): from 14 s (2 steps) to 21 s (3 steps) on 16 vCPUs (AMD EPYC), summing to 51 s.", "r²SCAN relaxation in a fixed cell, 2 runs (8 atoms, 810 k-points, spin-polarised, 2 steps): 53 to 59 s each on 16 vCPUs (AMD EPYC).", "Together these used 43 vCPU-minutes."]}}